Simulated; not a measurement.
{"molecule": "Ir(MeCp)(C4H6)", "what": "How (butadiene)(methylcyclopentadienyl)iridium ionises, takes up an electron and breaks into ions, in the gas", "formula": "C10H13Ir", "ligands": {"MeCp": "methylcyclopentadienyl", "C4H6": "butadiene"}, "about": "Each species is calculated as one molecule in vacuum, in its lowest form found. Molecules are chosen to fill series, and some have never been made.", "series": ["The ions of M(MeCp)(C4H6), in the gas", "The ions of Ir(C4H6)X, in the gas", "The ions of Ir(MeCp)L (L neutral), in the gas", "Ions by the loss of MeCp from M(MeCp)(C4H6), in the gas", "Ions by the loss of X from Ir(C4H6)X, in the gas", "Ions by the loss of MeCp from Ir(MeCp)L (L neutral), in the gas", "Ions by the loss of C4H6 from M(MeCp)(C4H6), in the gas", "Ions by the loss of C4H6 from Ir(C4H6)X, in the gas", "Ions by the loss of L from Ir(MeCp)L (L neutral), in the gas"], "method": {"program": "PySCF 2.15.1, with density fitting. Our own code converges most of its orbitals, by direct minimisation, moves the atoms, and does some of its sums in a faster order.", "structures": "Relaxed in ωB97X-D3(BJ) and def2-TZVP (def2-SVP on C and H past 12 atoms), with core potentials beyond Kr, and with diffuse s and p functions for an anion. Differences of its forces gave the harmonic vibrations. Hirshfeld's charges and spins rest on spherical, spin-restricted Hartree–Fock atoms in their ground configurations, with fractional fillings.", "search": "A neutral's shapes, conformers and spins were searched with the learned potential OrbMol-v2, and then with DFT. Each ion was relaxed in its likely spins, first in def2-SVP, from the neutral's structure, from forms that the potential proposed and, with up to 8 atoms, from stretched and bent ones. It's the lowest form that any start reached, even if its bonds changed. Other isomers weren't searched for, and may lie lower. For Ir(MeCp)(C4H6)⁻, a low form with other bonds that the search had passed over was then tried in ωB97M-V. Whatever its spin, such a further form is given only if, with the shared terms, it's over 0.05 eV below the first in ωB97M-V, and below it in another functional too.", "energies": "Differences of single points on those structures, with all electrons and scalar relativity (X2C), in x2c-TZVPPall with diffuse s, p and d functions (on H, x2c-TZVPall with a diffuse s). Each electronic state is the lowest found in ωB97X-D3(BJ), and the other methods start from it. Open shells are unrestricted, and so is a singlet where that was found to lower it. The main method is ωB97M-V, whose VV10 term is added after convergence, and B2GP-PLYP is a double hybrid. Each species has the spin that is lowest in ωB97M-V, unless all three other functionals put another lower. PBE0, and r²SCAN more so, tend to spread a hole or an extra electron too widely, which makes such ions too stable. An anion counts only if it holds its electron, in ωB97M-V and at its own structure, since the energy of one that doesn't depends on the basis.", "shared_terms": "Every method's value includes the same spin–orbit shift, from two-component X2C with Boettger's screening, in a split-valence basis, with 30% exact and 70% non-collinear Slater exchange, whose spin part is scaled where a transition metal's spin would otherwise change. In tests that scaling itself lowered a state by up to 0.14 eV (2% of an ionisation energy), and which states had it isn't recorded. The shift can also miss much of a degenerate level's lowering, which matters most in small radicals of heavy metals. Adiabatic values and thresholds are for 0 K, with the same unscaled zero-point energies. Vertical ones have none. An affinity is positive where the anion lies below the neutral.", "neutrals_whose_search_was_refined_in_PBE0-D3(BJ)_in_dft": ["Ir(MeCp)(C4H6)", "Ir(C4H6)", "MeCp", "Ir(MeCp)", "1,3-C4H6"]}, "checks_against_measurements": ["On 24 measured vertical ionisation energies of transition metals' compounds (d⁰ and d¹⁰ halides and oxides, metallocenes and two carbonyls), ωB97M-V is off by a mean of 0.22 eV (2.3%), which passes the limit of 5% that was set beforehand, as do its trends. It had no case like this one, so this counts as unchecked.", "On 23 measured adiabatic ionisation energies of transition metals' compounds (small oxides, carbonyls, Cp compounds and three monofluorides), ωB97M-V is off by a mean of 0.22 eV (2.9%), which passes the limit of 5% that was set beforehand, as do its trends. It had no case like this one, so this counts as unchecked.", "On 36 measured adiabatic electron affinities of transition metals' compounds (mostly oxides and carbonyls, with only two halides), ωB97M-V is off by a mean of 0.20 eV (9.8%), which passes the limit of 12% that was set beforehand, as do its trends. It had no case like this one, so this counts as unchecked.", "On 14 measured vertical detachment energies (two thirds of them of metal halides' closed-shell anions), ωB97M-V is off by a mean of 0.13 eV (2.7%), but that is too few to judge. It gave no value for 1 more. Its mean signed error is -2.0%, and its largest is 0.22 eV. Its differences between related molecules are 17% off, and 5 of the 5 that are clearly not zero have the right sign. The other methods' mean errors are PBE0-D3(BJ) 11.1% on 14, r²SCAN-D4 15.0% on 14, B2GP-PLYP-D3(BJ) 5.4% on 14, CCSD(T) 1.2% on 14.", "On 16 measured thresholds of dissociative ionisation (of halomethanes, three hydrides and three carbonyls), ωB97M-V is off by a mean of 0.25 eV (2.1%), which passes the limit of 3% that was set beforehand, as do its trends. It had no case like this one, so this counts as unchecked.", "Vertical affinities and the other thresholds have no check of their own."], "check_of_the_search": "120 of these molecules, of up to 25 atoms, were drawn at random and calculated again from other starts, with twice the search. Of 63 main-group ones, 59 kept their ionisation energies and adiabatic affinity within 0.05 eV (about 0.5% of an ionisation energy), and in 1 a value changed by over 0.2 eV or only one search found the ion. Of 57 with a transition metal, 54 kept their ionisation energies and adiabatic affinity within 0.05 eV (about 0.5% of an ionisation energy), and in none a value changed by over 0.2 eV or only one search found the ion.", "check_in_a_second_code": "Psi4 1.11 repeated ωB97M-V's single points for 56 small molecules drawn at random, from its own first guess and with no search for the electronic state. Of 99 adiabatic ionisation energies and affinities, 88 agree within 0.02 eV (about 0.2% of an ionisation energy, or 1% of an affinity), and 9 differ by over 0.1 eV. In 8 of those Psi4's total energies are the higher, as they would be if it stopped in a higher state. The median difference is 0.3 meV. ", "doubts": ["Some of these results are doubtful; see the notes after them."], "ionisation": {"vertical_ionisation_energy": {"eV": {"ωB97M-V": 7.21, "PBE0-D3(BJ)": 7.13, "r²SCAN-D4": 7.07, "B2GP-PLYP-D3(BJ)": 7.26}, "agreement": "They agree on its sign, and span 0.19 eV (3% of ωB97M-V's).", "of_which_eV": {"spin–orbit": -0.05}}, "adiabatic_ionisation_energy": {"eV": {"ωB97M-V": 6.73, "PBE0-D3(BJ)": 6.68, "r²SCAN-D4": 6.63, "B2GP-PLYP-D3(BJ)": 6.77}, "agreement": "They agree on its sign, and span 0.14 eV (2% of ωB97M-V's).", "of_which_eV": {"zero-point": 0.01, "spin–orbit": -0.05}}, "the_ion's_relaxation_from_the_neutral's_structure_in_ωB97M-V_eV": -0.49, "the_orbital_that_is_emptied_in_ωB97M-V": {"percent_on": {"C 2p": 48, "Ir 5d": 44, "H 1s": 5}, "rms_radius_Å": 1.9, "without_that_electron_it_is_a": "doublet"}}, "attachment": {"adiabatic_electron_affinity": {"the_ion_is": "rearranged", "eV": {"ωB97M-V": -0.73, "PBE0-D3(BJ)": -0.76, "r²SCAN-D4": -0.61, "B2GP-PLYP-D3(BJ)": -0.83}, "agreement": "They agree on its sign, and span 0.22 eV (30% of ωB97M-V's).", "of_which_eV": {"zero-point": 0.18, "spin–orbit": 0.0}}, "anion's_vertical_detachment_energy": {"the_ion_is": "rearranged", "eV": {"ωB97M-V": 1.32, "PBE0-D3(BJ)": 1.3, "r²SCAN-D4": 1.34, "B2GP-PLYP-D3(BJ)": 1.29}, "agreement": "They agree on its sign, and span 0.05 eV (4% of ωB97M-V's).", "of_which_eV": {"spin–orbit": -0.08}}, "the_extra_electron's_orbital_in_the_relaxed_anion_in_ωB97M-V": {"percent_on": {"Ir 5d": 52, "C 2p": 34, "Ir 6s": 5}, "rms_radius_Å": 1.9, "without_that_electron_it_is_a": "singlet"}, "notes": ["At the neutral's structure, Ir(MeCp)(C4H6)⁻ isn't bound in these calculations, so no vertical affinity is given.", "Ir(MeCp)(C4H6)⁻ has 1 stretched or broken Ir–C bond (4.13 Å).", "A spectrum is unlikely to show the adiabatic value, since that form is so unlike the neutral, and a barrier may lie between them.", "In the search's def2-SVP, the lowest form with the neutral's bonds is a doublet 0.2 eV higher, which may not be a minimum.", "In ωB97M-V the anion lies above the neutral and a free electron, so it's at best metastable."]}, "breaking": {"a_threshold_is": "The least energy that an electron has to bring, for two parts at rest in their lowest forms. An ion can appear later than that, since no barrier or rate of breaking is calculated, and attachment happens only at the molecule's resonances, which aren't calculated either. A negative threshold means that the step gives out energy. To break a bond into neutrals or an ion pair, an electron usually has to excite the molecule first, which can take several eV more than the energy given. Only the breaks that are listed were calculated, and another, such as one within a ligand or the loss of H2 or HX, may need less.", "breaks": [{"parts": [{"species": "Ir(C4H6)", "name": "(butadiene)iridium", "spins": {"Ir(C4H6)": "doublet", "Ir(C4H6)⁺": "singlet", "Ir(C4H6)⁻": "singlet"}, "in_ωB97M-V_eV": {"adiabatic ionisation energy": 6.19, "adiabatic electron affinity": 1.06}}, {"species": "MeCp", "name": "methylcyclopentadienyl radical", "spins": {"MeCp": "doublet", "MeCp⁺": "triplet", "MeCp⁻": "singlet"}, "in_ωB97M-V_eV": {"adiabatic ionisation energy": 8.0, "adiabatic electron affinity": 1.6}}], "thresholds": [{"bond dissociation energy at 0 K": "Ir(MeCp)(C4H6) → Ir(C4H6) + MeCp", "eV": {"ωB97M-V": 5.54, "PBE0-D3(BJ)": 5.43, "r²SCAN-D4": 5.19, "B2GP-PLYP-D3(BJ)": 5.75}, "agreement": "They agree on its sign, and span 0.56 eV (10% of ωB97M-V's).", "of_which_eV": {"zero-point": -0.2, "spin–orbit": -0.01}}, {"dissociative ionisation": "e⁻ + Ir(MeCp)(C4H6) → Ir(C4H6)⁺ + MeCp + 2 e⁻", "eV": {"ωB97M-V": 11.74, "PBE0-D3(BJ)": 11.69, "r²SCAN-D4": 11.61, "B2GP-PLYP-D3(BJ)": 11.92}, "agreement": "They agree on its sign, and span 0.31 eV (3% of ωB97M-V's).", "of_which_eV": {"zero-point": -0.15, "spin–orbit": 0.06}, "dissociation_energy_of_Ir(MeCp)(C4H6)⁺_into_these_in_ωB97M-V_eV": 5.01}, {"dissociative ionisation": "e⁻ + Ir(MeCp)(C4H6) → Ir(C4H6) + MeCp⁺ + 2 e⁻", "eV": {"ωB97M-V": 13.54, "PBE0-D3(BJ)": 13.33, "r²SCAN-D4": 13.04, "B2GP-PLYP-D3(BJ)": 13.63}, "agreement": "They agree on its sign, and span 0.59 eV (4% of ωB97M-V's).", "of_which_eV": {"zero-point": -0.17, "spin–orbit": -0.01}, "dissociation_energy_of_Ir(MeCp)(C4H6)⁺_into_these_in_ωB97M-V_eV": 6.82}, {"dissociative attachment": "e⁻ + Ir(MeCp)(C4H6) → Ir(C4H6)⁻ + MeCp", "eV": {"ωB97M-V": 4.48, "PBE0-D3(BJ)": 4.36, "r²SCAN-D4": 4.12, "B2GP-PLYP-D3(BJ)": 4.56}, "agreement": "They agree on its sign, and span 0.44 eV (10% of ωB97M-V's).", "of_which_eV": {"zero-point": -0.28, "spin–orbit": 0.02}, "dissociation_energy_of_Ir(MeCp)(C4H6)⁻_into_these_in_ωB97M-V_eV": 3.75}, {"dissociative attachment": "e⁻ + Ir(MeCp)(C4H6) → Ir(C4H6) + MeCp⁻", "eV": {"ωB97M-V": 3.94, "PBE0-D3(BJ)": 3.88, "r²SCAN-D4": 3.69, "B2GP-PLYP-D3(BJ)": 4.09}, "agreement": "They agree on its sign, and span 0.40 eV (10% of ωB97M-V's).", "of_which_eV": {"zero-point": -0.21, "spin–orbit": -0.01}, "dissociation_energy_of_Ir(MeCp)(C4H6)⁻_into_these_in_ωB97M-V_eV": 3.21}, {"ion pair": "e⁻ + Ir(MeCp)(C4H6) → Ir(C4H6)⁺ + MeCp⁻ + e⁻", "eV": {"ωB97M-V": 10.13, "PBE0-D3(BJ)": 10.14, "r²SCAN-D4": 10.1, "B2GP-PLYP-D3(BJ)": 10.27}, "agreement": "They agree on its sign, and span 0.17 eV (2% of ωB97M-V's).", "of_which_eV": {"zero-point": -0.16, "spin–orbit": 0.06}}]}, {"parts": [{"species": "Ir(MeCp)", "name": "(methylcyclopentadienyl)iridium", "spins": {"Ir(MeCp)": "triplet", "Ir(MeCp)⁺": "doublet", "Ir(MeCp)⁻": "quartet"}, "in_ωB97M-V_eV": {"adiabatic ionisation energy": 6.18, "adiabatic electron affinity": 1.07}}, {"species": "1,3-C4H6", "name": "1,3-butadiene", "spins": {"1,3-C4H6": "singlet", "1,3-C4H6⁺": "doublet"}, "in_ωB97M-V_eV": {"adiabatic ionisation energy": 8.76}, "notes": ["No form of 1,3-C4H6⁻ was found that holds its electron and lies less than 1 eV above 1,3-C4H6, in ωB97X-D3(BJ) and without zero-point energy."]}], "thresholds": [{"bond dissociation energy at 0 K": "Ir(MeCp)(C4H6) → Ir(MeCp) + 1,3-C4H6", "eV": {"ωB97M-V": 4.72, "PBE0-D3(BJ)": 4.84, "r²SCAN-D4": 4.72, "B2GP-PLYP-D3(BJ)": 5.07}, "agreement": "They agree on its sign, and span 0.35 eV (7% of ωB97M-V's).", "of_which_eV": {"zero-point": -0.17, "spin–orbit": -0.09}}, {"dissociative ionisation": "e⁻ + Ir(MeCp)(C4H6) → Ir(MeCp)⁺ + 1,3-C4H6 + 2 e⁻", "eV": {"ωB97M-V": 10.9, "PBE0-D3(BJ)": 11.06, "r²SCAN-D4": 11.1, "B2GP-PLYP-D3(BJ)": 11.2}, "agreement": "They agree on its sign, and span 0.30 eV (3% of ωB97M-V's).", "of_which_eV": {"zero-point": -0.15, "spin–orbit": -0.07}, "dissociation_energy_of_Ir(MeCp)(C4H6)⁺_into_these_in_ωB97M-V_eV": 4.17}, {"dissociative ionisation": "e⁻ + Ir(MeCp)(C4H6) → Ir(MeCp) + 1,3-C4H6⁺ + 2 e⁻", "eV": {"ωB97M-V": 13.48, "PBE0-D3(BJ)": 13.53, "r²SCAN-D4": 13.34, "B2GP-PLYP-D3(BJ)": 13.87}, "agreement": "They agree on its sign, and span 0.53 eV (4% of ωB97M-V's).", "of_which_eV": {"zero-point": -0.19, "spin–orbit": -0.09}, "dissociation_energy_of_Ir(MeCp)(C4H6)⁺_into_these_in_ωB97M-V_eV": 6.75}, {"dissociative attachment": "e⁻ + Ir(MeCp)(C4H6) → Ir(MeCp)⁻ + 1,3-C4H6", "eV": {"ωB97M-V": 3.65, "PBE0-D3(BJ)": 3.76, "r²SCAN-D4": 3.55, "B2GP-PLYP-D3(BJ)": 3.96}, "agreement": "They agree on its sign, and span 0.41 eV (11% of ωB97M-V's).", "of_which_eV": {"zero-point": -0.2, "spin–orbit": -0.02}, "dissociation_energy_of_Ir(MeCp)(C4H6)⁻_into_these_in_ωB97M-V_eV": 2.91}, {"ion pair": "e⁻ + Ir(MeCp)(C4H6) → Ir(MeCp)⁻ + 1,3-C4H6⁺ + e⁻", "eV": {"ωB97M-V": 12.4, "PBE0-D3(BJ)": 12.45, "r²SCAN-D4": 12.17, "B2GP-PLYP-D3(BJ)": 12.77}, "agreement": "They agree on its sign, and span 0.60 eV (5% of ωB97M-V's).", "of_which_eV": {"zero-point": -0.22, "spin–orbit": -0.02}}]}], "notes": ["In ωB97M-V the lowest dissociative ionisation here is e⁻ + Ir(MeCp)(C4H6) → Ir(MeCp)⁺ + 1,3-C4H6 + 2 e⁻, at 10.90 eV. It's the lowest in the other methods too.", "In ωB97M-V the lowest dissociative attachment here is e⁻ + Ir(MeCp)(C4H6) → Ir(MeCp)⁻ + 1,3-C4H6, at 3.65 eV. It's the lowest in the other methods too."]}, "structures": [{"species": "Ir(MeCp)(C4H6)", "spin": "singlet", "in_ωB97X-D3(BJ)": {"parts": [{"part": "Ir", "count": 1, "Hirshfeld_charge_e": 0.15}, {"part": "MeCp", "count": 1, "distances_Å": {"Ir–C": [2.184, 2.191, 2.196, 2.251, 2.254]}, "Hirshfeld_charge_e": 0.0}, {"part": "C4H6", "count": 1, "distances_Å": {"Ir–C": [2.111, 2.114, 2.116, 2.12]}, "Hirshfeld_charge_e": -0.16}], "angles_degrees": {"C4H6–Ir–MeCp": [174]}, "zero_point_energy_eV": 5.523, "atoms_Å": "Ir 0.000 0.000 0.000; C -0.432 -1.659 1.353; C -1.673 -1.174 0.804; C -2.645 -1.972 -0.015; C -1.857 0.173 1.259; C -0.733 0.538 2.063; C 0.154 -0.583 2.106; H -0.037 -2.668 1.248; H -3.362 -2.496 0.637; H -3.214 -1.320 -0.694; H -2.119 -2.723 -0.622; H -2.714 0.805 1.026; H -0.575 1.499 2.551; H 1.101 -0.625 2.642; C 1.995 0.358 -0.623; C 1.145 1.464 -1.007; C 0.004 1.110 -1.796; C -0.127 -0.300 -2.091; H 2.351 -0.342 -1.388; H 2.743 0.570 0.148; H 1.260 2.479 -0.619; H -0.769 1.851 -2.021; H 0.723 -0.846 -2.516; H -1.093 -0.622 -2.499"}}, {"species": "Ir(MeCp)(C4H6)⁺", "spin": "doublet", "⟨S²⟩_in_ωB97M-V": 0.76, "starts_relaxed": {"by the learned potential": 30, "by DFT": 3}, "in_ωB97X-D3(BJ)": {"parts": [{"part": "Ir", "count": 1, "Hirshfeld_charge_e": 0.29, "Hirshfeld_spin": 0.52}, {"part": "MeCp", "count": 1, "distances_Å": {"Ir–C": [2.187, 2.203, 2.206, 2.216, 2.22]}, "Hirshfeld_charge_e": 0.41, "Hirshfeld_spin": 0.21}, {"part": "C4H6", "count": 1, "distances_Å": {"Ir–C": [2.149, 2.154, 2.162, 2.164]}, "Hirshfeld_charge_e": 0.3, "Hirshfeld_spin": 0.27}], "angles_degrees": {"C4H6–Ir–MeCp": [163]}, "zero_point_energy_eV": 5.53, "atoms_Å": "Ir 0.000 0.000 0.000; C -0.590 -1.600 1.415; C -1.774 -1.053 0.818; C -2.807 -1.806 0.035; C -1.828 0.337 1.187; C -0.683 0.643 1.993; C 0.099 -0.553 2.113; H -0.255 -2.634 1.319; H -3.568 -2.207 0.722; H -3.314 -1.151 -0.686; H -2.357 -2.650 -0.506; H -2.618 1.034 0.908; H -0.447 1.612 2.432; H 1.029 -0.660 2.670; C 1.963 0.715 -0.523; C 0.999 1.653 -0.977; C -0.107 1.217 -1.784; C -0.239 -0.155 -2.130; H 2.333 -0.081 -1.180; H 2.675 1.040 0.241; H 0.958 2.660 -0.552; H -0.937 1.913 -1.936; H 0.634 -0.750 -2.428; H -1.182 -0.482 -2.576"}}, {"species": "Ir(MeCp)(C4H6)⁻", "spin": "doublet", "⟨S²⟩_in_ωB97M-V": 0.75, "starts_relaxed": {"by the learned potential": 26, "by DFT": 3}, "in_ωB97X-D3(BJ)": {"parts": [{"part": "Ir", "count": 1, "Hirshfeld_charge_e": 0.02, "Hirshfeld_spin": 0.72}, {"part": "MeCp", "count": 1, "distances_Å": {"Ir–C": [2.242, 2.246, 2.25, 2.251, 2.262]}, "Hirshfeld_charge_e": -0.45, "Hirshfeld_spin": 0.19}, {"part": "C4H6", "count": 1, "distances_Å": {"Ir–C": [2.064, 2.093, 3.015, 4.129]}, "Hirshfeld_charge_e": -0.57, "Hirshfeld_spin": 0.09}], "angles_degrees": {"C4H6–Ir–MeCp": [153]}, "zero_point_energy_eV": 5.345, "atoms_Å": "Ir 0.000 0.000 0.000; C 0.845 1.636 -1.293; C 1.926 0.963 -0.639; C 3.059 0.245 -1.317; C 1.778 1.164 0.776; C 0.583 1.932 0.998; C 0.009 2.225 -0.279; H 0.696 1.701 -2.371; H 3.903 0.926 -1.538; H 2.720 -0.202 -2.264; H 3.437 -0.572 -0.682; H 2.459 0.794 1.543; H 0.202 2.264 1.964; H -0.891 2.815 -0.455; C -0.560 -3.277 -2.450; C -0.977 -2.443 -1.473; C -0.251 -2.062 -0.255; C -0.993 -1.555 0.924; H 0.418 -3.772 -2.394; H -1.166 -3.463 -3.343; H -1.964 -1.971 -1.591; H 0.648 -2.672 -0.078; H -0.665 -1.889 1.920; H -2.094 -1.560 0.850"}}], "notes_on_the_results": {"doubts": ["The methods disagree on the spin of MeCp⁺: the singlet is lower in ωB97M-V, by up to 0.04 eV. The relaxed MeCp⁺ is taken as the triplet in every method."]}, "run_times": ["ωB97X-D3(BJ) relaxations of a neutral species, with its vibrations, and its single points in four functionals and with spin–orbit coupling, and its ions at that structure, its Hartree–Fock orbitals and its dipole in small fields, in PySCF (24 atoms): 1,402 s on 16 vCPUs (AMD EPYC).", "search over the ions' shapes, conformers and spins, with the learned potential OrbMol-v2, 5 runs (10 to 24 atoms): 45 to 224 s each on 4 vCPUs (AMD EPYC).", "ωB97X-D3(BJ) relaxations of a cation, with its vibrations, and its single points in four functionals and with spin–orbit coupling, in PySCF (24 atoms): 1,453 s on 16 vCPUs (AMD EPYC).", "ωB97X-D3(BJ) relaxations of an anion, with its vibrations, and its single points in four functionals and with spin–orbit coupling, in PySCF (24 atoms): 2,274 s on 16 vCPUs (AMD EPYC).", "ωB97X-D3(BJ) relaxations of an anion, with a single point in ωB97M-V, in PySCF (24 atoms): 258 s on 8 vCPUs (AMD EPYC).", "ωB97X-D3(BJ) relaxations of a neutral species, with its vibrations, and its single points in four functionals and with spin–orbit coupling, and its ions at that structure, its Hartree–Fock orbitals and its dipole in small fields, in PySCF, 2 runs (11 to 14 atoms): 962 to 1,751 s each on 8 vCPUs (AMD EPYC, Intel Xeon).", "ωB97X-D3(BJ) relaxations of a cation, with its vibrations, and its single points in four functionals and with spin–orbit coupling, in PySCF, 2 runs (11 to 14 atoms): 539 to 809 s each on 8 vCPUs (AMD EPYC).", "ωB97X-D3(BJ) relaxations of an anion, with its vibrations, and its single points in four functionals and with spin–orbit coupling, in PySCF, 2 runs (11 to 14 atoms): 960 to 2,022 s each on 8 vCPUs (AMD EPYC).", "ωB97X-D3(BJ) relaxations of a neutral species, with its vibrations, and its single points in four functionals and with spin–orbit coupling, and its ions at that structure, its Hartree–Fock orbitals and its dipole in small fields, in PySCF, 2 runs (10 to 13 atoms): 207 to 669 s each on 4 vCPUs (AMD EPYC).", "ωB97X-D3(BJ) relaxations of a cation, with its vibrations, and its single points in four functionals and with spin–orbit coupling, in PySCF, 2 runs (10 to 13 atoms): 285 to 481 s each on 4 vCPUs (AMD EPYC).", "ωB97X-D3(BJ) relaxations of an anion, with its vibrations, and its single points in four functionals and with spin–orbit coupling, in PySCF (13 atoms): 534 s on 4 vCPUs (AMD EPYC).", "ωB97X-D3(BJ) relaxations of an anion, in PySCF (10 atoms): 63 s on 4 vCPUs (AMD EPYC)."]}